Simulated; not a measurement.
{"formula": "Nd2MgRuO6", "space_group": "P2_1/c", "property": "band gap", "method": {"name": "HSE06, without phonons or spin–orbit coupling", "program": "our DFT code", "known_error": "In our one test on a magnet of a 4d or 5d metal HSE06's gap was about 2 eV wider than the measured one, and in 44 magnetic insulators of 3d metals it missed by 0.7 eV on average."}, "notes": ["The least direct gap is taken within one spin.", "Real 4f levels can lie within the gap, and absorb light below it.", "Coordinates of k are in the reciprocal axes of the conventional cell.", "The remaining notes are on the crystal's structure and ground state.", "Nd is calculated as trivalent, with its 4f electrons held in the core, so their moment and levels are left out. Its PAW file is pslibrary's, regenerated with an added f projector that was set by agreement with VASP.", "r²SCAN can choose the wrong magnetic order, or give one to a crystal that really has none."], "caution": "Some of these results are doubtful; see the notes after them.", "values": {"band_gap_eV": 1.85, "gap_type": "indirect", "valence_top_at": "zone-boundary point k = (0.5, 0.5, 0)", "conduction_bottom_at": "Γ", "least_direct_gap_eV": 1.92, "least_direct_gap_at": "zone-boundary point k = (0.5, 0.5, −0.5)"}, "structure": {"cell": {"a": 5.47, "b": 5.692, "c": 9.437, "beta": 124.7}, "sites": [["Nd", "4e", 0.267, 0.0626, 0.7509], ["Mg", "2a", 0, 0, 0], ["Ru", "2d", 0.5, 0, 0.5], ["O", "4e", 0.1612, 0.0222, 0.2547], ["O", "4e", 0.2488, 0.6984, 0.0451], ["O", "4e", 0.3524, 0.2057, 0.0512]], "relaxed_in": "r²SCAN", "starting_structure": "a calculated one from the Open Quantum Materials Database"}, "ground_state": {"method": "r²SCAN", "program": "our DFT code", "energy_above_hull_meV_per_atom": 0, "band_gap_eV": 0.44, "magnetic_order_without_4f_moments": "ferromagnetic", "kind_of_order_is_decided_in_this_method": false}, "notes_on_the_results": {"notes": ["Both edges belong to the minority spin.", "HSE06 can hold up moments and open a false gap in a compound of a 4d or 5d metal that is really a metal, as many ruthenates and molybdates are.", "The remaining notes are on the crystal's structure and ground state.", "The magnetic order is undecided, since the lowest states are too close to rank with confidence.", "The ground state leaves out spin–orbit coupling, which is strong on Ru, and can change or remove the moments, and with them the order and any gap."]}, "run_times": {"this_property": ["Our DFT code, HSE06 single point with band energies (20 atoms, 36 k-points, bands at 12 k-points, spin-polarised): 11 min on 16 vCPUs (AMD EPYC)."]}}